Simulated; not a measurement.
{"film": "amorphous La₂O₃", "guest": "Ge", "method": "Plane-wave PAW DFT in our DFT code, at Γ, in fixed periodic cells with one added atom of the guest. Many starts were proposed by a learned potential, and r²SCAN found every structure here, with a cutoff of 330 eV, coarse grids and a held total spin. Energies are single points at those structures, with a free spin and the program's search for lower electronic states, in r²SCAN, r²SCAN+rVV10 and PBEsol at 570 eV, and in HSE06 and DD-PBE0 at 510 eV. (The cutoffs are smooth, and the program's warnings quote their upper ends, 10% higher.) Another method may prefer another site, spin or path than r²SCAN's. DD-PBE0 is PBE0 with 1/ε∞ of exact exchange, here 0.24. A full shell with a wide gap was tested for a magnetic state only in r²SCAN. There is no spin–orbit coupling, and no thermal or zero-point term. A cell's highest filled and lowest empty Kohn–Sham levels are given where they lie at the guest, shifted for its images, which can put them outside the gap.", "cells": "The film is modelled by 6 periodic cells, with no surface, which were chosen from 9 for a low energy and a wide gap. First the learned potential PET-MAD-S 1.6 quenched them from the melt at a median rate of about 400 K/ps, with springs to keep hot anions from pairing. r²SCAN, in an earlier build of our DFT code, then aged each by keeping whichever of over 100 local disturbances lowered it, and r²SCAN+rVV10 relaxed it to zero stress. This record uses 1 of them. Cell 2 is left out, as its film partly crystallised during the searches. Cell 3 is left out, as its film partly crystallised during the searches.", "check_against_measurements": "We found no measured energy of solution or charge level to check these against. Ten ions' bonds in silica, two silicate glasses and As₂Se₃ were a mean of 3.7% from those in X-ray absorption, and mostly too long, which missed our mark of 3%. The measured ions have compensating charges nearby, which these lack, and six are in a glass of another composition.", "known_errors": "Cells scatter by a median 0.14 eV, and in 10 trials another seed's first search moved the stablest energy by a mean of 0.15 eV (each about 6% of a typical one), and at worst by 0.65 eV. In cells four times as large, 9 energies at charge +1 moved by a mean of 0.02 eV (about 1%), 16 at +2 by 0.10 eV (2%), and 10 at higher charges by 0.25 eV (5%), and at worst by 0.53 eV. About a tenth of charged sites have a potential that is centred away from the guest, and can be further off. VASP's r²SCAN, at the same structures, differed from 21 energies of solution by a mean of 0.04 eV (1.5%). A search twice as hard found a site over 0.1 eV lower for 16 of 81 charges, and ended that much higher for 3. Real films have rarer and deeper sites, and other defects, than a few small cells do, and their density may differ.", "film_alone": {"atoms_in_a_cell": {"La": 42, "O": 63}, "density_g_per_cm3": 6.28, "r²SCAN_permittivity_at_Γ_as_a_median_of_three_cells": {"static": 26.45, "optical": 4.24}, "gap_at_Γ_eV": {"r²SCAN": 3.87, "r²SCAN+rVV10": 3.78, "PBEsol": 3.37, "HSE06": 4.91, "DD-PBE0": 5.56}}, "definitions": "An energy of solution is that of moving one atom from its own crystal (diamond-type Ge, relaxed in each semilocal method on a dense mesh), or from the vacuum, to the lowest site found in a cell. Any electrons go to or from the middle of that method's gap. A real contact sets another Fermi level, and each eV higher adds the charge × 1 eV, so a negative energy needn't mean that the metal dissolves. A charge is the whole cell's, and needn't be the guest's oxidation state. Its images are corrected by Kumagai and Oba's scheme. Charges from 0 to +4 were tried. A learned potential relaxed over 100 starts in a cell, in its voids and its bonds, and at each charge r²SCAN relaxed the lowest few and some others. In cell 2 r²SCAN also started from low sites found there for Ir, Mg, Pt and Pb. In cell 3 r²SCAN also started from low sites found there for Sb, Al and Sc. The guest replaces no atom, so a slow reaction with the film could end lower. A charge has values only if r²SCAN leaves no loose electron, hole or spin in the film in at least half of the cells, though the film's own bonds may take up or give a pair of electrons. A level under 0 or over the gap lies in a band. Two of the film's atoms count as bonded up to 0.33 Å over their covalent radii's sum, unless both are Si, Ge, B or P and they share two or more N, O or C neighbours. A bond is listed as broken or made only if their distance also changes by over 0.5 Å, and a metal's contacts with metals, Si or Ge aren't listed.", "stablest_charge_at_mid-gap": {"r²SCAN": "+2", "r²SCAN+rVV10": "+2", "PBEsol": "+2", "HSE06": "+2", "DD-PBE0": "+2"}, "its_mean_energy_of_solution_eV": {"from_its_crystal": {"r²SCAN": -0.17, "r²SCAN+rVV10": -0.43, "PBEsol": -0.48}, "from_the_free_atom": {"r²SCAN": -4.05, "r²SCAN+rVV10": -4.49, "PBEsol": -4.63, "HSE06": -4.38, "DD-PBE0": -4.37}}, "references'_moments_μB": {"the_free_atom": 2.0}, "mean_charge_levels_over_the_valence_edge_eV": {"r²SCAN": {"+4/+2": 1.49, "+2/0": 2.37}, "r²SCAN+rVV10": {"+4/+2": 1.47, "+2/0": 2.34}, "PBEsol": {"+4/+2": 1.23, "+2/0": 2.18}, "HSE06": {"+4/+2": 2.25, "+2/0": 3.17}, "DD-PBE0": {"+4/+2": 2.57, "+2/0": 3.49}}, "methods_agree_on": {"the_stablest_charge": true, "the_sign_from_its_crystal": true, "the_sign_from_the_free_atom": true}, "by_charge": {"0": {"mean_from_its_crystal_eV": {"r²SCAN": 0.7, "r²SCAN+rVV10": 0.47, "PBEsol": 0.5}, "mean_from_the_free_atom_eV": {"r²SCAN": -3.18, "r²SCAN+rVV10": -3.58, "PBEsol": -3.65, "HSE06": -2.95, "DD-PBE0": -2.96}, "r²SCAN_lowest_sites": {"cell 1": {"from_its_crystal_eV": 0.7, "film's_bonds_changed": {"broken": {"La–O": 6}, "made": {"La–O": 8}}, "neighbours_Å": "O 1.93, O 1.93, La 3.42, La 3.47, La 3.85", "guest's_Bader_charge_e": 0.1, "cell's_moment_μB": 0, "highest_filled_level": {"over_the_film's_valence_edge_eV": 1.97, "share_on_the_guest": 0.45}, "atoms_within_3.6_Å_of_the_guest_xyz": "O 0.03 1.51 1.20; O -1.88 -0.22 0.39; La -1.27 2.77 -0.62; La 2.02 0.52 2.44; O 3.27 0.84 0.18; La -2.03 0.91 2.56; La -0.19 0.61 -3.35; O 1.31 -1.17 -2.93; O -1.71 -1.43 -2.65; La 3.05 -0.94 -1.37; La -2.09 -2.63 1.12"}}}, "+1": {"mean_from_its_crystal_eV": {"r²SCAN": 0.46, "r²SCAN+rVV10": 0.22, "PBEsol": 0.34}, "mean_from_the_free_atom_eV": {"r²SCAN": -3.41, "r²SCAN+rVV10": -3.84, "PBEsol": -3.81, "HSE06": -3.37, "DD-PBE0": -3.37}, "r²SCAN_lowest_sites": {"cell 1": {"from_its_crystal_eV": 0.46, "charge_correction_in_that_eV": 0.07, "film's_bonds_changed": {"broken": {"La–O": 6}, "made": {"La–O": 7}}, "neighbours_Å": "O 1.84, O 1.85, La 3.53, La 3.54, La 3.78", "guest's_Bader_charge_e": 0.58, "cell's_moment_μB": 1.0, "guest's_Hirshfeld_moment_μB": 0.41, "highest_filled_level": {"over_the_film's_valence_edge_eV": 1.31, "share_on_the_guest": 0.46}, "lowest_empty_level": {"over_the_film's_valence_edge_eV": 2.5, "share_on_the_guest": 0.43}, "atoms_within_3.6_Å_of_the_guest_xyz": "O 0.10 1.56 0.98; O -1.82 -0.16 0.30; La 2.08 0.68 2.38; La -1.17 2.93 -0.78; La -2.03 1.07 2.46; O 3.30 0.93 0.11; O 1.34 -1.06 -2.98; O -1.70 -1.31 -2.73; La -2.12 -2.57 1.06; La -0.21 0.67 -3.46; La 3.11 -0.83 -1.46"}}}, "+2": {"mean_from_its_crystal_eV": {"r²SCAN": -0.17, "r²SCAN+rVV10": -0.43, "PBEsol": -0.48}, "mean_from_the_free_atom_eV": {"r²SCAN": -4.05, "r²SCAN+rVV10": -4.49, "PBEsol": -4.63, "HSE06": -4.38, "DD-PBE0": -4.37}, "r²SCAN_lowest_sites": {"cell 1": {"from_its_crystal_eV": -0.17, "charge_correction_in_that_eV": 0.26, "film's_bonds_changed": {"broken": {"La–O": 7}, "made": {"La–O": 7}}, "neighbours_Å": "O 1.85, O 1.85, O 1.86", "guest's_Bader_charge_e": 1.18, "cell's_moment_μB": 0, "highest_filled_level": {"over_the_film's_valence_edge_eV": -0.18, "share_on_the_guest": 0.27}, "atoms_within_3.6_Å_of_the_guest_xyz": "O 0.00 1.48 1.11; O -1.85 -0.07 0.00; O 0.49 1.02 -1.48; La 1.92 0.39 2.44; La -1.52 2.68 -0.83; O 3.17 0.62 0.16; La -2.22 0.85 2.34; La 2.81 -1.06 -1.52; O 1.09 -1.38 -3.10"}}}, "+3": {"mean_from_its_crystal_eV": {"r²SCAN": 1.22, "r²SCAN+rVV10": 0.94, "PBEsol": 0.88}, "mean_from_the_free_atom_eV": {"r²SCAN": -2.66, "r²SCAN+rVV10": -3.12, "PBEsol": -3.27, "HSE06": -3.16, "DD-PBE0": -3.15}, "r²SCAN_lowest_sites": {"cell 1": {"from_its_crystal_eV": 1.22, "charge_correction_in_that_eV": 0.57, "film's_bonds_changed": {"broken": {"La–O": 5}, "made": {"La–O": 3}}, "neighbours_Å": "O 1.75, O 1.78, O 1.80, La 3.40", "guest's_Bader_charge_e": 1.69, "cell's_moment_μB": 1.0, "guest's_Hirshfeld_moment_μB": 0.37, "highest_filled_level": {"over_the_film's_valence_edge_eV": 0.23, "share_on_the_guest": 0.33}, "lowest_empty_level": {"over_the_film's_valence_edge_eV": 1.55, "share_on_the_guest": 0.38}, "atoms_within_3.6_Å_of_the_guest_xyz": "O 1.18 -0.62 1.13; O 0.68 1.47 -0.75; O -1.54 0.54 0.77; O 1.40 -0.83 -2.49; O -1.57 -0.98 -2.36; La -0.18 0.83 -3.13; La 3.17 -0.68 -0.86; La -1.34 3.08 -0.21; La 0.05 -2.77 -1.96; La -2.02 -2.40 1.51; O 1.90 -2.95 -0.52; La -3.41 0.05 -1.09"}}}, "+4": {"mean_from_its_crystal_eV": {"r²SCAN": 0.72, "r²SCAN+rVV10": 0.42, "PBEsol": 0.44}, "mean_from_the_free_atom_eV": {"r²SCAN": -3.16, "r²SCAN+rVV10": -3.64, "PBEsol": -3.71, "HSE06": -3.97, "DD-PBE0": -3.95}, "r²SCAN_lowest_sites": {"cell 1": {"from_its_crystal_eV": 0.72, "charge_correction_in_that_eV": 0.99, "film's_bonds_changed": {"broken": {"La–O": 3}, "made": {"La–O": 2}}, "neighbours_Å": "O 1.73, O 1.76, O 1.77, O 1.79", "guest's_Bader_charge_e": 2.37, "cell's_moment_μB": 0, "atoms_within_3.6_Å_of_the_guest_xyz": "O 0.92 -1.38 0.50; O -1.73 -0.31 0.10; O 0.63 0.67 -1.51; O 0.24 1.49 0.97; La -1.69 2.47 -0.84; La 1.98 -0.05 2.52; La -2.32 0.43 2.45; La 2.80 -1.30 -1.45; O 3.41 0.35 0.13; La 2.43 2.34 -0.73; La -0.51 -0.18 -3.50"}}}}, "run_times": ["the guest's starting places, by geometry alone: 23 s on 4 vCPUs (Intel Xeon).", "relaxations with a learned potential, and not DFT, 10 runs (106 atoms): 7 to 20 s each on one shared H100.", "relaxations at each charge, in r²SCAN at the searches' cutoff, in our DFT code (106 atoms): 9,539 s on 8 vCPUs (AMD EPYC 9755).", "single points in r²SCAN, then r²SCAN+rVV10, then PBEsol, with the search for lower states, in our DFT code, 6 runs (105 to 106 atoms): 85 to 815 s each on 8 vCPUs (AMD EPYC, AMD EPYC 9755).", "single points in HSE06, then DD-PBE0, with the search for lower states, in our DFT code (105 atoms): 14 s on one H200.", "relaxations of the film with the guest taken out, in r²SCAN at the searches' cutoff, in our DFT code (105 atoms): 1,394 s on 4 vCPUs (AMD EPYC 9755).", "single points in r²SCAN, with the search for lower states, in our DFT code (105 atoms): 284 s on 8 vCPUs (AMD EPYC 9755).", "single points in HSE06, then DD-PBE0, with the search for lower states, in our DFT code, 5 runs (106 atoms): 16 to 50 s each on one H100.", "the free atom in r²SCAN, in our DFT code (1 atoms): 193 s on 8 vCPUs (AMD EPYC).", "the free atom in r²SCAN+rVV10, in our DFT code (1 atoms): 156 s on 8 vCPUs (AMD EPYC).", "the free atom in PBEsol, in our DFT code (1 atoms): 48 s on 8 vCPUs (AMD EPYC).", "the free atom in HSE06, in our DFT code (1 atoms): 116 s on 8 vCPUs (AMD EPYC).", "the free atom in DD-PBE0, in our DFT code (1 atoms): 93 s on 8 vCPUs (AMD EPYC).", "the guest's own crystal, relaxed in r²SCAN, in our DFT code (2 atoms): 9 s on 8 vCPUs (AMD EPYC).", "the guest's own crystal, relaxed in r²SCAN+rVV10, in our DFT code (2 atoms): 16 s on 8 vCPUs (AMD EPYC).", "the guest's own crystal, relaxed in PBEsol, in our DFT code (2 atoms): 8 s on 8 vCPUs (AMD EPYC)."]}